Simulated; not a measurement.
{"formula": "LiV2O2(BO3)", "space_group": "P2_1/c", "property": "altermagnetism and spin splitting", "method": {"name": "r²SCAN+U (U = 1 eV on V)", "program": "dft", "known_error": "Its classing of a given order agreed with a second analysis for all 137 antiferromagnets in our tests, so it is as sure as the calculated order and structure."}, "notes": ["In the calculated order, spins are opposed in all of the V1–V1 pairs at 2.98 Å and in all of the V2–V2 pairs at 2.98 Å. An element's sites are numbered as they come in the structure. The real crystal's pattern can be another.", "The remaining notes are on the crystal's structure and ground state.", "In our tests on oxides, the gap in r²SCAN with a U missed measured ones by 0.5 eV on average, and was about as often too wide as too narrow.", "r²SCAN+U can choose the wrong magnetic order, or give one to a crystal that really has none.", "With a U, an order of the d orbitals can distort a crystal far more than it really does."], "values": {"is_altermagnet": false, "largest_spin_moment_within_a_sphere_μB": 1.5, "best_other_order_less_best_altermagnet_meV_per_magnetic_atom": -7.1}, "structure": {"cell": {"a": 2.978, "b": 12.248, "c": 9.191, "beta": 90.03}, "sites": [["Li", "2a", 0, 0, 0], ["Li", "2d", 0.5, 0, 0.5], ["V", "4e", 0.0055, 0.11, 0.7412], ["V", "4e", 0.4939, 0.7162, 0.4979], ["B", "4e", 0.0026, 0.1369, 0.2767], ["O", "4e", 0.0001, 0.0417, 0.3469], ["O", "4e", 0.0017, 0.6469, 0.3747], ["O", "4e", 0.0099, 0.2361, 0.3556], ["O", "4e", 0.4979, 0.1519, 0.6104], ["O", "4e", 0.4995, 0.0808, 0.8815]], "relaxed_in": "r²SCAN+U (U = 1 eV on V)", "starting_structure": "a calculated one from the Materials Project"}, "ground_state": {"method": "r²SCAN+U", "program": "dft", "energy_above_hull_meV_per_atom": 2, "magnetic_order": "antiferromagnetic"}, "notes_on_the_results": {"notes": ["It isn't an altermagnet, since a translation takes one spin's atoms to the other's, which makes the two spins' bands the same at every k-point. Of the orders that were searched, the best altermagnet lies 7.1 meV per V higher. That compares the best order of each sort on the structure and k-points of the search's rougher runs, and so leaves out what each gains by relaxing.", "The remaining notes are on the crystal's structure and ground state.", "The crystal's structure is within 0.1 Å of space group Pbam.", "The crystal's relaxation began in space group Pbam with 36 atoms in the primitive cell, and didn't keep that symmetry."]}}